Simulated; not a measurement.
{"formula": "TiNb3In", "space_group": "C2/m", "property": "electric field gradients and quadrupole couplings", "method": {"name": "r²SCAN", "program": "dft", "known_error": "In our tests on 74 crystals, 83 quadrupole couplings of various elements lay typically 10% from the measured ones, and within 25% four times in five, though small ones can be far off."}, "notes": ["The gradients are for atoms at rest. Vzz is the tensor's principal value of largest size. A coupling is the size of eQVzz/h, for the isotope's tabulated quadrupole moment Q (Stone, IAEA, INDC(NDS)-0833, 2021). A site's number counts its element's sites in the structure's order.", "Spin–orbit coupling is left out, which can move the gradients at and beside In. In our tests it moved some heavy elements' by next to nothing, and Bi's in Bi₂Se₃ by over half."], "caution": "Some of these results are doubtful; see the notes after them.", "structure": {"cell": {"a": 14.151, "b": 4.764, "c": 5.781, "beta": 108.43}, "sites": [["Ti", "4i", 0.2114, 0, 0.3147], ["Nb", "4i", 0.2107, 0, 0.8094], ["Nb", "4i", 0.395, 0, 0.1126], ["Nb", "4i", 0.3986, 0, 0.6161], ["In", "2a", 0, 0, 0], ["In", "2c", 0, 0, 0.5]], "relaxed_in": "r²SCAN", "starting_structure": "a calculated one from the Alexandria database"}, "values": {"sites": {"Ti": {"Vzz_1e21_V_per_m2": 3.29, "asymmetry": 0.62, "isotope": "49Ti", "quadrupole_coupling_size_MHz": 19.6, "highest_NQR_line_MHz": 4.04}, "Nb1": {"Vzz_1e21_V_per_m2": 7.93, "asymmetry": 0.84, "isotope": "93Nb", "quadrupole_coupling_size_MHz": 61.4, "highest_NQR_line_MHz": 9.62}, "Nb2": {"Vzz_1e21_V_per_m2": -7.16, "asymmetry": 0.55, "isotope": "93Nb", "quadrupole_coupling_size_MHz": 55.4, "highest_NQR_line_MHz": 9.0}, "Nb3": {"Vzz_1e21_V_per_m2": -7.38, "asymmetry": 0.06, "isotope": "93Nb", "quadrupole_coupling_size_MHz": 57.1, "highest_NQR_line_MHz": 9.51}, "In1": {"Vzz_1e21_V_per_m2": 10.0, "asymmetry": 0.61, "Vzz_axis": "towards a neighbouring In", "isotope": "115In", "quadrupole_coupling_size_MHz": 187, "highest_NQR_line_MHz": 30.2}, "In2": {"Vzz_1e21_V_per_m2": 10.5, "asymmetry": 0.51, "Vzz_axis": "towards a neighbouring In", "isotope": "115In", "quadrupole_coupling_size_MHz": 196, "highest_NQR_line_MHz": 32.0}}}, "ground_state": {"method": "r²SCAN", "program": "dft", "energy_above_hull_meV_per_atom": 85, "magnetic_order": "none"}, "notes_on_the_results": {"notes": ["By Löwdin's projections, In1's p orbital along the axis of Vzz holds 0.72 electrons, and the two across it 0.89 each on average; In2's p orbital along the axis of Vzz holds 0.72 electrons, and the two across it 0.88 each on average. These counts move charge from anions to cations, so they compare only between sites with like neighbours, and to about 0.03 electron. In our tests an imbalance of under 0.2 electron followed the gradient poorly.", "At Ti, Nb1, Nb2 and Nb3, a coarser mesh of k-points may change the gradient by up to a quarter, or by 0.04 × 10²¹ V/m² where it is small.", "Where the asymmetry is near 1, Vzz's sign and axis say little."]}, "run_times": {"this_property": ["r²SCAN single point with electric field gradients, 2 runs (10 atoms): 47 s (1,125 k-points) and 68 s (2,592 k-points) on 16 vCPUs (Intel Xeon).", "r²SCAN single point (10 atoms, 576 k-points): 32 s on 16 vCPUs (Intel Xeon).", "Together these used 39 vCPU-minutes."]}}